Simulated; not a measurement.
{"formula": "In2O3", "crystal": "In2O3", "space_group": "Ia-3", "property": "how much a point defect lowers the lattice thermal conductivity", "of": {"defect": "Fe on In's site", "site": "8a (0, 0, 0)", "charge": 1, "unpaired_electrons": 4, "guest's_distance_from_that_site_in_r²SCAN_Å": 0.0, "masses_amu": {"Fe": 55.8, "In": 114.8}, "1e20_per_cm3_as_percent_of_the_atoms": 0.13}, "series": ["Defects on In's site in In2O3, at a charge of +1, as scatterers of heat", "Fe on In's site in In2O3, at each charge, as a scatterer of heat", "Fe on In's site in different crystals, at a charge of +1, as a scatterer of heat"], "method": {"programs": "VASP 6.6.1 for the forces, phono3py 4.13 for three-phonon scattering and the Boltzmann equation, FourPhonon 1.3 for four-phonon scattering, and our own scripts for the sum over the three lowest branches, isotope scattering (by Tamura's formula), relaxations, force constants and T-matrix", "steps": ["The defect's spin and starting structure were taken from a separate search of ours in VASP, among several structures.", "It was relaxed in r²SCAN in supercells of 80 and 160 sites, and from r²SCAN's structure in HSE06 and in PBEsol in 80, each at that method's own lattice constants, in a uniform background charge, with its spin held. Its distances and stretching constants are given for the large supercell in r²SCAN, and for the small one in the other two. ", "In each of those, force constants were calculated for the guest and its first neighbours, and for any far-moved or spin-bearing atoms and their neighbours, by moves of ±0.02 Å, with symmetry used for equivalent atoms. In r²SCAN's small supercell that was done for the nearest 13 atoms, out to about the second neighbours, and every method takes the outer ones' part from there. HSE06 and PBEsol take the change from the small supercell to the large one from r²SCAN. Further out, to about 9 Å, the change in the force constants comes from the defect's strain and the pure crystal's third-order constants.", "Each phonon's rate of scattering is the T-matrix's, which holds to all orders for one defect in an endless crystal (after Mingo and others, 2010). It's averaged over the defect's orientations, multiplied by the concentration, and added to the phonon's other rates. A rate that is given for a frequency is a weighted mean over the phonons within about 12% of it, each scaled to it as the fourth power (or within about 20% and as the square, for the pure crystal's). So near a sharp resonance it can be far from the rate at that very frequency. Mass and bonds interfere, so their separate parts don't add up to the whole. A resonance here is a frequency at which one scattering channel's phase shift rises through an odd multiple of π/2, where that channel scatters as strongly as it can. It may be sharp or very broad, and is counted only if the shift goes on by at least 0.1π before it falls back. The shifts are found with the crystal's spectrum smoothed over about 0.2% of its highest frequency, so a resonance that needs a sharper feature of that spectrum, such as a flat band's edge, isn't counted. In 200 tests on coarser grids of frequencies and wavevectors, 96% gave the same result within 3%. In the others the lowest resonance moved by up to 60%, or was found on only one grid.", "The pure crystal was relaxed in each method, at 0 K and with no thermal expansion. HSE06's was relaxed in r²SCAN with the hybrid's change in the forces and stress added, as found in a supercell of 80 atoms.", "Its harmonic force constants come from moving each atom by ±0.02 Å, in r²SCAN in a supercell of 160 atoms. HSE06's and PBEsol's are those, plus the method's own difference from r²SCAN in 80 atoms. Each supercell has one k-point, away from Γ, and a cutoff of 420 eV. The dipoles' long-range part has VASP's Born charges in PBEsol, and the electronic permittivity in r²SCAN from our DFT code. It's multiplied by 1.06 in HSE06 and 0.88 in PBEsol, as fitted to their distant force constants.", "Its third- and fourth-order constants were fitted to the forces in small, randomly shaken supercells, in r²SCAN and in PBEsol. HSE06 has no fit of its own. It takes r²SCAN's, with the third order multiplied by 1.03, the ratio of the two methods' cubic forces in one shaken supercell.", "The conductivity is the lattice's alone, with three-phonon, four-phonon and natural isotope scattering, and is a mean over directions unless one is named. Relaxation times were summed over a mesh of 343 wavevectors, except in the three lowest branches, which our own script summed over 6,000 distinct ones that crowd towards Γ. There the three- and four-phonon rates are interpolated, with the three-phonon ones near Γ calculated on meshes two and four times as fine. For longer waves than were calculated, both are taken to fall as the square of the frequency. What the full solution of the Boltzmann equation adds to the relaxation times' result was taken from a mesh of 125 wavevectors, and the tunnelling between branches was added."], "known_error": "This method missed our pass mark against measurements at 300 K. For 11 impurities that give few free carriers, r²SCAN's added thermal resistivity is typically off by a factor of 1.6, either way, where the mark was 1.5. The worst three are off by 2.5 to 3, and the conductivity itself typically by 22%. Of 21 pairs of their samples that differ clearly, 15 are in the right order. A twelfth impurity gave no result. No oxide is in that check. It's much worse for dopants that give free carriers. For five in Si, 3C-SiC and GaN, the measured added resistivity is typically four times r²SCAN's, and can be far more, probably because the carriers' own scattering is left out. So these values aren't those of a crystal with that many free carriers. The change in the force constants is cut off beyond the nearest atoms, in every method alike. Against r²SCAN's own forces for a frozen sound wave, on ten dopants, that put the bonds' part of the scattering off by about 10% in the middle of the acoustic band, and by a typical factor of 1.5 (2.7 at worst) at the lowest frequencies tested, either way. Against published calculations of 12 defects, r²SCAN's added resistivity is within 40% for nine. For three shallow dopants it's about two to four times smaller than theirs, which we haven't explained."}, "results": {"r²SCAN": {"mean_conductivity_at_300_K_without_free_carriers_W_per_m_K": {"pure": 12.9, "1e17 per cm³": 12.9, "1e18 per cm³": 12.9, "1e19 per cm³": 12.7, "1e20 per cm³": 11.6, "1e21 per cm³": 7.67}, "defects_per_cm3_that_lower_it_by": {"a tenth": 9.8e+19, "half": "over 1e21"}, "with_1e20_defects_per_cm3": {"fall_at_300_K_percent": 10, "added_thermal_resistivity_at_300_K_m_K_per_kW": 8.8, "conductivity_at_300_K_with_part_of_the_scattering_W_per_m_K": {"the change of mass alone": 12.6, "the change of the bonds alone": 11.7}, "other_conductivities_W_per_m_K": {"at 200 K": {"pure": 22.4, "with_defects": 18.7}, "at 400 K": {"pure": 9.29, "with_defects": 8.62}, "at 600 K": {"pure": 6.12, "with_defects": 5.85}, "with boundaries that limit free paths to 20 nm, at 300 K": {"pure": 3.85, "with_defects": 3.52}, "with boundaries that limit free paths to 100 nm, at 300 K": {"pure": 6.41, "with_defects": 5.71}, "with boundaries that limit free paths to 1000 nm, at 300 K": {"pure": 10.1, "with_defects": 9.0}}, "below_which_half_of_the_heat_is_carried_by_relaxation_times_at_300_K": {"frequency_THz": {"pure": 1.6}, "free_path_nm": {"pure": 140}}, "mean_scattering_rates_of_phonons_at_300_K_per_ns": {"0.5 THz": {"by_the_defects": 0.03, "by_their_mass_alone": 0.0041, "by_their_bonds_alone": 0.026, "in_the_pure_crystal": 4.0}, "1 THz": {"by_the_defects": 0.42, "by_their_mass_alone": 0.062, "by_their_bonds_alone": 0.35, "in_the_pure_crystal": 14}, "1.5 THz": {"by_the_defects": 1.9, "by_their_mass_alone": 0.32, "by_their_bonds_alone": 1.6, "in_the_pure_crystal": 30}, "2 THz": {"by_the_defects": 6.1, "by_their_mass_alone": 1.1, "by_their_bonds_alone": 5.5, "in_the_pure_crystal": 52}, "3 THz": {"by_the_defects": 48, "by_their_mass_alone": 10, "by_their_bonds_alone": 51, "in_the_pure_crystal": 110}, "4 THz": {"by_the_defects": 64, "by_their_mass_alone": 23, "by_their_bonds_alone": 65, "in_the_pure_crystal": 190}}}, "lowest_resonance": {"frequency_THz": 3.8}, "the_guest's_neighbours": [{"to": "2 O", "distance_Å": 1.91, "stretching_constant_eV_per_Å2": 4.5}, {"to": "2 O", "distance_Å": 1.93, "stretching_constant_eV_per_Å2": 3.9}, {"to": "2 O", "distance_Å": 2.15, "stretching_constant_eV_per_Å2": -0.3}], "In's_neighbours_in_the_pure_crystal": [{"to": "6 O", "distance_Å": 2.19, "stretching_constant_eV_per_Å2": 4.3}], "principal_stiffnesses_against_moving_that_atom_alone_eV_per_Å2": {"Fe": [9.3, 18.9, 21.6], "In in the pure crystal": [10.5, 19.1, 19.1]}}, "HSE06": {"mean_conductivity_at_300_K_without_free_carriers_W_per_m_K": {"pure": 12.3, "1e17 per cm³": 12.3, "1e18 per cm³": 12.3, "1e19 per cm³": 12.2, "1e20 per cm³": 11.2, "1e21 per cm³": 7.81}, "defects_per_cm3_that_lower_it_by": {"a tenth": 1.2e+20, "half": "over 1e21"}, "with_1e20_defects_per_cm3": {"fall_at_300_K_percent": 8.5, "added_thermal_resistivity_at_300_K_m_K_per_kW": 7.6, "conductivity_at_300_K_with_part_of_the_scattering_W_per_m_K": {"the change of mass alone": 12.0, "the change of the bonds alone": 11.3}, "other_conductivities_W_per_m_K": {"at 200 K": {"pure": 21.1, "with_defects": 18.2}, "at 400 K": {"pure": 8.93, "with_defects": 8.38}, "at 600 K": {"pure": 5.99, "with_defects": 5.76}, "with boundaries that limit free paths to 20 nm, at 300 K": {"pure": 3.85, "with_defects": 3.54}, "with boundaries that limit free paths to 100 nm, at 300 K": {"pure": 6.29, "with_defects": 5.69}, "with boundaries that limit free paths to 1000 nm, at 300 K": {"pure": 9.77, "with_defects": 8.84}}, "below_which_half_of_the_heat_is_carried_by_relaxation_times_at_300_K": {"frequency_THz": {"pure": 1.6}, "free_path_nm": {"pure": 130}}, "mean_scattering_rates_of_phonons_at_300_K_per_ns": {"0.5 THz": {"by_the_defects": 0.023, "by_their_mass_alone": 0.0038, "by_their_bonds_alone": 0.019, "in_the_pure_crystal": 4.2}, "1 THz": {"by_the_defects": 0.32, "by_their_mass_alone": 0.059, "by_their_bonds_alone": 0.26, "in_the_pure_crystal": 14}, "1.5 THz": {"by_the_defects": 1.5, "by_their_mass_alone": 0.29, "by_their_bonds_alone": 1.3, "in_the_pure_crystal": 32}, "2 THz": {"by_the_defects": 4.7, "by_their_mass_alone": 0.98, "by_their_bonds_alone": 4.1, "in_the_pure_crystal": 55}, "3 THz": {"by_the_defects": 44, "by_their_mass_alone": 9.6, "by_their_bonds_alone": 45, "in_the_pure_crystal": 120}, "4 THz": {"by_the_defects": 67, "by_their_mass_alone": 23, "by_their_bonds_alone": 66, "in_the_pure_crystal": 210}}}, "lowest_resonance": {"frequency_THz": 3.9}, "the_guest's_neighbours": [{"to": "4 O", "distance_Å": 1.93, "stretching_constant_eV_per_Å2": 4.1}, {"to": "2 O", "distance_Å": 2.14, "stretching_constant_eV_per_Å2": -0.3}], "In's_neighbours_in_the_pure_crystal": [{"to": "6 O", "distance_Å": 2.18, "stretching_constant_eV_per_Å2": 4.2}], "principal_stiffnesses_against_moving_that_atom_alone_eV_per_Å2": {"Fe": [10.2, 19.1, 21.4], "In in the pure crystal": [10.6, 19.2, 19.2]}}, "PBEsol": {"mean_conductivity_at_300_K_without_free_carriers_W_per_m_K": {"pure": 12.2, "1e17 per cm³": 12.2, "1e18 per cm³": 12.2, "1e19 per cm³": 12.0, "1e20 per cm³": 10.6, "1e21 per cm³": 6.64}, "defects_per_cm3_that_lower_it_by": {"a tenth": 7.1e+19, "half": "over 1e21"}, "with_1e20_defects_per_cm3": {"fall_at_300_K_percent": 13, "added_thermal_resistivity_at_300_K_m_K_per_kW": 12, "conductivity_at_300_K_with_part_of_the_scattering_W_per_m_K": {"the change of mass alone": 11.9, "the change of the bonds alone": 10.7}, "other_conductivities_W_per_m_K": {"at 200 K": {"pure": 21.1, "with_defects": 16.8}, "at 400 K": {"pure": 8.81, "with_defects": 7.98}, "at 600 K": {"pure": 5.85, "with_defects": 5.5}, "with boundaries that limit free paths to 20 nm, at 300 K": {"pure": 3.67, "with_defects": 3.3}, "with boundaries that limit free paths to 100 nm, at 300 K": {"pure": 6.1, "with_defects": 5.28}, "with boundaries that limit free paths to 1000 nm, at 300 K": {"pure": 9.62, "with_defects": 8.24}}, "below_which_half_of_the_heat_is_carried_by_relaxation_times_at_300_K": {"frequency_THz": {"pure": 1.5}, "free_path_nm": {"pure": 130}}, "mean_scattering_rates_of_phonons_at_300_K_per_ns": {"0.5 THz": {"by_the_defects": 0.046, "by_their_mass_alone": 0.0044, "by_their_bonds_alone": 0.042, "in_the_pure_crystal": 4.2}, "1 THz": {"by_the_defects": 0.66, "by_their_mass_alone": 0.068, "by_their_bonds_alone": 0.6, "in_the_pure_crystal": 14}, "1.5 THz": {"by_the_defects": 3.1, "by_their_mass_alone": 0.35, "by_their_bonds_alone": 2.8, "in_the_pure_crystal": 31}, "2 THz": {"by_the_defects": 12, "by_their_mass_alone": 1.2, "by_their_bonds_alone": 11, "in_the_pure_crystal": 56}, "3 THz": {"by_the_defects": 65, "by_their_mass_alone": 11, "by_their_bonds_alone": 64, "in_the_pure_crystal": 120}, "4 THz": {"by_the_defects": 60, "by_their_mass_alone": 24, "by_their_bonds_alone": 65, "in_the_pure_crystal": 190}}}, "lowest_resonance": {"frequency_THz": 3.6}, "the_guest's_neighbours": [{"to": "2 O", "distance_Å": 1.89, "stretching_constant_eV_per_Å2": 4.6}, {"to": "2 O", "distance_Å": 1.92, "stretching_constant_eV_per_Å2": 3.8}, {"to": "2 O", "distance_Å": 2.17, "stretching_constant_eV_per_Å2": -0.4}], "In's_neighbours_in_the_pure_crystal": [{"to": "6 O", "distance_Å": 2.19, "stretching_constant_eV_per_Å2": 4.2}], "principal_stiffnesses_against_moving_that_atom_alone_eV_per_Å2": {"Fe": [8.0, 18.1, 22.0], "In in the pure crystal": [9.8, 18.2, 18.2]}}}, "agreement": "At 300 K, 1e20 of these defects per cm³ lower the mean conductivity by 10% in r²SCAN, 8.5% in HSE06 and 13% in PBEsol. So the methods roughly agree on the added resistivity, whose largest value is 1.62 times the smallest. Beside that of the In that it replaces, the guest's mean stiffness is 2% higher in r²SCAN, 4% higher in HSE06 and 4% higher in PBEsol. In every method the change of the bonds alone scatters more than that of mass. The lowest resonance is at 3.8 THz in r²SCAN, 3.9 THz in HSE06 and 3.6 THz in PBEsol.", "structure": {"host": {"cell_in_Å": {"r²SCAN": {"a": 10.176}, "HSE06": {"a": 10.151}, "PBEsol": {"a": 10.17}}, "sites_in_r²SCAN": [["In", "8a", 0.0, 0.0, 0.0], ["In", "24d", 0.2838, 0.0, 0.25], ["O", "48e", 0.0954, 0.1402, 0.6321]], "starting_structure": "a measured one from the Crystallography Open Database"}, "the_guest's_place_in_r²SCAN_as_fractions_of_the_cell": [0.0, 0.0, 0.0], "nearby_atoms_in_r²SCAN_in_Å_from_the_guest_with_x_along_a_and_y_in_the_plane_of_a_and_b": [["Fe", 0.0, 0.0, 0.0], ["O", -1.26, -1.22, 0.77], ["O", 1.26, 1.22, -0.77], ["O", -1.24, 0.78, -1.26], ["O", 1.24, -0.78, 1.26], ["O", 0.92, -1.4, -1.35], ["O", -0.92, 1.4, 1.35], ["In", 0.03, -2.5, 2.17], ["In", -0.03, 2.5, -2.17], ["In", -2.52, 2.18, 0.06], ["In", 2.52, -2.18, -0.06], ["In", 2.17, -0.03, -2.54], ["In", -2.17, 0.03, 2.54]]}, "notes": {"on all the methods": ["These values are for this defect alone, spread at random, with no clusters or precipitates. The higher concentrations may be far more than the crystal can dissolve.", "A charged defect comes with free carriers or with other defects that balance its charge, and their own scattering is left out, as is any heat that carriers conduct. For a shallow dopant, the free carriers can scatter more than the dopant does.", "The charge's pull on the ions is included only within the supercell. In 16 tests in r²SCAN, carrying it on to 11 Å by Coulomb's law typically raised the added resistivity by about 10% (from −4 to +21%), so it's probably a little low here, unless other charges screen that pull. The rates at the lowest frequencies typically rose by half, and at most nearly threefold, while some others fell. In 56 more tests it moved the lowest resonance by over 10% in about a tenth, and at most by a factor of two.", "Scattering by the defect's spin, or by its hopping between equivalent distortions, is left out.", "Spin–orbit coupling is left out.", "In r²SCAN, the added resistivity at 1e20 per cm³ changes by 3% without the finest mesh of wavevectors, by relaxation times, and by 25% if the second neighbours' own force constants come from the strain alone. So the change in the bonds reaches far, and some of it probably lies beyond the atoms that were moved.", "The pure crystal's own force constants and scattering rates were calculated once beforehand, in 3,267 core-hours, which the runs below leave out.", "VASP prints its BRMIX warning once in a charged cell's first, rough run, since that starts from neutral atoms' density. That one is harmless."]}, "run_times": ["r²SCAN relaxation in VASP, 3 runs (80 to 160 atoms): 659 to 4,137 s each on 32 vCPUs (AMD EPYC).", "r²SCAN force constants in VASP, 8 runs (80 to 160 atoms): 970 to 19,226 s each on 32 vCPUs (AMD EPYC, Intel Xeon).", "the change in the force constants, and the supercell's stability, 4 runs: 2 to 3 s each on 4 vCPUs (AMD EPYC, Intel Xeon).", "the T-matrix, and the Boltzmann equation in phono3py, 3 runs: 260 to 349 s each on 16 vCPUs (AMD EPYC, Intel Xeon).", "the scattering's phase shifts, for any resonances, 3 runs: 74 to 101 s each on 16 vCPUs (AMD EPYC).", "HSE06 relaxation in VASP (80 atoms): 1,913 s on 32 vCPUs (Intel Xeon).", "HSE06 single point, with the orbitals' phases, in VASP (80 atoms): 800 s on 32 vCPUs (Intel Xeon).", "HSE06 force constants in VASP, 4 runs (80 atoms): 3,771 to 5,452 s each on 32 vCPUs (AMD EPYC, Intel Xeon).", "PBEsol relaxation in VASP (80 atoms): 647 s on 16 vCPUs (AMD EPYC).", "PBEsol force constants in VASP, 2 runs (80 atoms): 808 to 1,997 s each on 16 vCPUs (Intel Xeon)."]}